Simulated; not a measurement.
{"formula": "Ag2HgSiS4", "space_group": "Pmn2_1", "property": "second-order optical susceptibility", "method": {"name": "r²SCAN perturbation theory to third order, for the electrons at low frequency with the ions held", "program": "The DFT code, with our own scripts for the figures over directions", "known_error": "In our tests on CdTe, ZnGeP₂, GaAs and ZnO, whose gaps in r²SCAN are under 1.5 eV, the largest entries were 1.2, 1.2, 1.35 and 3.2 times those measured with infrared light (ZnO's by Zu et al., arXiv:2304.14532), and a smaller entry was far rougher."}, "notes": ["The response has local fields but no excitons, and keeps r²SCAN's own gap, which is about 0.9 eV on its k-mesh, though a mesh can miss the band edges.", "d is half of χ⁽²⁾, in Voigt's notation with x, y and z along a, b and c. Symmetry, and Kleinman's at low frequency, gives the entries that aren't listed, and all change sign in the inverted crystal.", "A powder's d is Kurtz and Perry's root mean square over orientations, which ignores phase matching. The largest d is a size, without its sign.", "The tests that give the known error had no compound of Hg.", "The values leave out spin–orbit coupling.", "The remaining notes are on the crystal's structure and ground state.", "r²SCAN puts Cu's and Ag's filled d levels too high, so such a compound's gap is typically 0.6 to 1.1 eV too narrow, and can close."], "structure": {"cell": {"a": 7.665, "b": 7.04, "c": 6.636}, "sites": [["Ag", "4b", 0.2412, 0.1707, 0], ["Hg", "2a", 0, 0.3673, 0.4858], ["Si", "2a", 0, 0.6756, 0.9825], ["S", "2a", 0, 0.3913, 0.8726], ["S", "2a", 0, 0.6852, 0.3037], ["S", "4b", 0.2252, 0.827, 0.8778]], "relaxed_in": "r²SCAN", "starting_structure": "a guess, made by putting other elements into another crystal's structure, and relaxing or resizing it with learned potentials"}, "values": {"powder_d_pm_per_V": 17.3, "largest_d_with_pump_and_harmonic_polarised_alike_pm_per_V": 38.2, "light_polarised_for_that_d": "along c", "d_pm_per_V": {"d33": 38.2, "d31": -12.9, "d32": -12.3}, "refractive_indices_for_light_polarised": {"along a": 2.567, "along b": 2.521, "along c": 2.646}, "miller_ratio_pm_per_V": 0.096}, "ground_state": {"method": "r²SCAN", "program": "dft", "energy_above_hull_meV_per_atom": 0, "magnetic_order": "none"}, "notes_on_the_results": {"notes": ["Miller's ratio is the powder's d over the cube of the mean linear susceptibility. The run bounds its own numerical error at 0.02 pm/V in an entry of d."]}, "run_times": {"this_property": ["r²SCAN DFPT Raman tensors and χ⁽²⁾ with their ground state (16 atoms, 48 k-points, 448-point k-mesh for the density and further k-points of its own for the field's response): 12 min on 16 vCPUs (AMD EPYC)."]}}